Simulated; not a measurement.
{"material": "amorphous SiO₂/largely crystalline HfO₂ with an oxide layer of Yb", "family": "dipole layers between amorphous silica and largely crystalline hafnia", "design": {"dopant": "Yb", "codopant": null, "share": 50}, "added_cations_1e14_per_cm2": {"Yb": 7.26}, "method": "Learned potentials made this structure. NEP89 quenched the two films, and PET-MAD relaxed them, and then, with every mass set to 25 u, melted the middle of the stack at 5000 K, held it at 3200 K for 4.5 ps, cooled it to 1400 K in 9 ps and then to 100 K, and relaxed it. r²SCAN in VASP at 420 eV (PAW, Γ point, dipole correction) then relaxed it for up to 12 steps, towards 0.12 eV/Å. Atoms tagged 0 stayed where the potentials put them, and those tagged 2 moved as one body. A threshold shift is the vacuum step of a blank, which is the same stack with a layer of HfO₂, less this stack's. The learned potential is poor for open 4f shells, so it melted Lu in place of Yb, and only the DFT relaxation tells the two apart. There Yb is trivalent, with its 4f electrons held in the core, so their levels are left out of the gap. Our DFT code has no PAW file of Eu, Gd or Yb with 4f in the core, so VASP calculated these cells. The undoped ones are our DFT code's.", "check_against_measurements": "This method missed its check: for six elements, differences between mean shifts were 0.32 V off, where 0.25 was allowed and predicting no change gives 0.44. That supports a large change's direction, and not its size. The other quantities are unchecked. No measured shift was compared for Yb.", "limits": "There is no silicon channel, gate metal or fixed charge, and the layer was put at the interface by hand. The potentials have no explicit long-range electrostatics. PET-MAD's energies favour large dipoles more than r²SCAN's do, so it probably exaggerates differences between layers. The slab's free faces can set its gap. The melt's height is fixed by an assumed volume for each oxide, which the added thickness mostly repeats.", "note": "This is one small glass. Its step scatters from glass to glass by 0.6 to 1.2 V, depending on the layer, so only the mean of many is a prediction. A state's shares are of its weight inside VASP's PAW spheres, and another division would give other shares.", "zero_of_the_shifts": "The blank only adds HfO₂ to HfO₂, which should shift nothing, yet its vacuum step lies 0.26 ± 0.05 V from that of the stack with no layer, for an unknown cause. So the zero of these shifts is unsure by about that much, and those from the blank were mostly more negative than the measured ones.", "threshold_shift_of_all_cells_V": {"mean": -0.272, "standard_error": 0.088, "cells": 127, "mean_from_the_stack_with_no_layer": -0.004}, "r2SCAN": {"vacuum_step_hafnia_less_silica_eV": -0.78, "slab_gap_eV": 3.936, "highest_filled_state_shares": {"Si": 0.0, "O": 0.93, "Hf": 0.07, "Yb": 0.0}, "lowest_empty_state_shares": {"Si": 0.02, "O": 0.22, "Hf": 0.45, "Yb": 0.31}, "threshold_shift_V": -1.086, "largest_force_left_eV_per_angstrom": 0.108, "dopants": {"Yb": {"effective_coordination_number": 4.86, "oxygen_bond_angstrom": 2.167, "share_of_its_oxygens_on_Si": 0.65, "share_of_its_oxygens_on_Hf": 0.45}}, "Si_O_Si_bridges": 39, "oxygens_on_one_Si": 18, "O_O_bonds": 0}, "structure_from_the_learned_potentials": {"cell_angstrom": [10.5, 10.5, 29.0], "elements": "Si O O O O Si O Si O O O O O O O O Si O O O O Si Si O Si Si Si Si O O O O O O O O O Si O O O Si Si O O O Si O Si Si Si Si O O Si O O O O O O O Si Si O O Si Si O Si O O O O O O O Hf O O O O O O Hf Hf Hf Hf Hf Hf Hf O O Hf Hf Hf Hf Hf Hf Hf Hf Hf Hf O O O O O Hf O O O Hf O O Hf O O O O O O O O O O O O O Hf O O Hf O O O O O Hf O O O O O O O Yb Yb Yb O O O O O O Yb O Yb O O Yb Yb Yb O", "tags": "00000110011001011111111110001000100000011011111001110100100101001111111022111212111212111222212111111221221221112122111222122212221122221112211211111111111111111111", "positions_angstrom": [[9.438, 1.567, 7.427], [3.667, 6.087, 7.586], [10.252, 8.343, 5.807], [7.912, 2.169, 7.58], [0.241, 3.894, 8.708], [4.404, 10.104, 15.312], [5.994, 2.276, 11.725], [0.986, 3.529, 7.335], [6.335, 0.138, 7.341], [9.088, 2.796, 10.819], [3.79, 1.304, 10.527], [3.45, 8.221, 9.11], [4.907, 9.695, 5.45], [6.395, 3.684, 13.872], [9.073, 8.654, 8.306], [7.952, 5.068, 15.291], [7.622, 6.867, 11.84], [3.972, 2.805, 13.342], [10.381, 8.142, 10.635], [9.042, 3.751, 13.274], [1.194, 1.806, 10.884], [9.107, 4.167, 11.706], [5.282, 3.376, 12.644], [8.234, 0.134, 13.758], [0.218, 5.316, 9.582], [6.342, 1.71, 7.697], [2.511, 9.424, 8.52], [1.383, 8.343, 6.01], [8.183, 7.782, 13.01], [2.467, 2.821, 7.457], [5.47, 8.047, 7.39], [5.261, 2.635, 6.881], [7.895, 5.276, 11.603], [9.355, 0.16, 6.646], [1.267, 4.969, 6.661], [10.402, 2.577, 6.571], [9.43, 6.233, 9.047], [3.481, 10.419, 5.861], [10.253, 1.352, 8.821], [1.884, 10.047, 9.823], [5.024, 6.483, 9.779], [2.72, 5.62, 6.34], [4.772, 6.272, 11.395], [10.422, 4.927, 11.169], [5.941, 1.861, 9.23], [2.432, 10.234, 12.229], [9.346, 5.721, 15.864], [7.583, 8.795, 6.061], [6.082, 9.27, 6.526], [5.429, 1.226, 10.612], [2.372, 0.694, 10.957], [9.218, 7.738, 9.623], [2.229, 6.995, 5.576], [1.94, 3.028, 16.156], [9.071, 9.065, 6.717], [2.196, 9.582, 5.291], [9.014, 7.224, 16.41], [1.453, 8.596, 7.616], [3.56, 4.339, 5.673], [7.796, 7.696, 10.434], [3.37, 10.364, 7.502], [9.598, 0.33, 11.464], [4.518, 7.212, 8.399], [3.714, 2.834, 6.36], [7.251, 3.622, 18.023], [9.932, 4.757, 17.036], [9.752, 0.216, 13.14], [7.945, 3.601, 14.438], [3.463, 6.9, 12.15], [10.121, 1.566, 10.477], [4.961, 4.722, 11.794], [3.457, 1.497, 5.43], [0.257, 9.861, 21.682], [3.761, 2.088, 21.89], [3.311, 9.041, 14.758], [0.142, 5.905, 14.921], [9.138, 3.308, 19.97], [7.26, 0.615, 23.271], [5.253, 3.447, 20.003], [7.256, 9.861, 21.684], [1.77, 0.457, 19.27], [5.506, 8.825, 19.873], [1.852, 5.35, 18.263], [5.508, 7.022, 23.702], [5.492, 8.037, 17.877], [3.759, 0.614, 23.27], [8.736, 7.32, 18.5], [7.312, 10.178, 19.553], [3.813, 10.306, 19.58], [2.008, 8.452, 22.167], [9.008, 3.206, 22.186], [9.006, 4.58, 23.656], [2.009, 1.765, 23.706], [0.209, 9.794, 19.619], [5.508, 8.452, 22.166], [8.84, 2.428, 18.203], [1.508, 5.011, 16.233], [1.838, 1.402, 17.389], [2.259, 7.452, 18.384], [3.752, 4.638, 19.489], [5.617, 2.316, 18.287], [7.257, 5.872, 23.281], [3.757, 5.872, 23.28], [4.476, 4.071, 17.611], [9.007, 7.021, 23.702], [5.506, 9.826, 23.634], [0.163, 1.449, 13.608], [2.006, 4.58, 23.655], [5.509, 3.204, 22.187], [9.902, 6.103, 19.454], [5.986, 7.095, 12.153], [2.106, 3.579, 20.086], [0.258, 5.871, 23.28], [3.553, 8.977, 18.048], [3.756, 4.612, 21.701], [0.259, 0.615, 23.27], [1.996, 7.184, 16.313], [9.214, 0.636, 19.347], [3.413, 0.9, 15.564], [0.257, 4.613, 21.7], [5.508, 4.58, 23.655], [7.258, 4.614, 21.7], [1.932, 8.506, 20.082], [0.258, 2.09, 21.891], [9.011, 9.824, 23.635], [2.007, 7.021, 23.7], [0.963, 10.474, 16.321], [3.758, 7.336, 21.885], [0.257, 7.335, 21.883], [9.008, 8.451, 22.167], [3.735, 1.405, 18.193], [6.897, 6.468, 18.28], [2.01, 3.204, 22.186], [9.009, 1.764, 23.708], [7.258, 7.335, 21.884], [7.26, 2.09, 21.892], [0.212, 8.421, 18.068], [5.195, 6.891, 16.153], [0.297, 4.363, 19.52], [5.511, 1.764, 23.709], [2.009, 9.827, 23.635], [5.697, 2.215, 16.198], [8.9, 8.662, 20.061], [3.753, 9.86, 21.682], [4.052, 6.58, 18.918], [0.113, 9.423, 13.814], [6.808, 9.471, 12.654], [6.255, 5.092, 16.872], [1.807, 0.35, 14.15], [7.316, 1.054, 17.876], [5.417, 9.735, 16.538], [1.588, 6.136, 9.661], [7.387, 8.929, 17.992], [5.563, 10.362, 14.173], [3.127, 5.059, 15.069], [3.73, 6.979, 14.623], [5.607, 0.809, 19.753], [7.064, 0.699, 15.668], [0.356, 2.595, 18.138], [8.308, 2.469, 15.513], [1.871, 7.786, 10.878], [3.944, 3.034, 15.387], [0.288, 8.467, 15.772], [5.971, 10.275, 10.955]]}, "structure_after_r2SCAN": {"cell_angstrom": [10.5, 10.5, 29.0], "elements": "Si O O O O Si O Si O O O O O O O O Si O O O O Si Si O Si Si Si Si O O O O O O O O O Si O O O Si Si O O O Si O Si Si Si Si O O Si O O O O O O O Si Si O O Si Si O Si O O O O O O O Hf O O O O O O Hf Hf Hf Hf Hf Hf Hf O O Hf Hf Hf Hf Hf Hf Hf Hf Hf Hf O O O O O Hf O O O Hf O O Hf O O O O O O O O O O O O O Hf O O Hf O O O O O Hf O O O O O O O Yb Yb Yb O O O O O O Yb O Yb O O Yb Yb Yb O", "tags": "00000110011001011111111110001000100000011011111001110100100101001111111022111212111212111222212111111221221221112122111222122212221122221112211211111111111111111111", "positions_angstrom": [[9.438, 1.567, 7.427], [3.667, 6.087, 7.586], [10.252, 8.343, 5.807], [7.912, 2.169, 7.58], [0.241, 3.894, 8.708], [4.247, 10.161, 15.155], [5.952, 2.186, 11.705], [0.986, 3.529, 7.335], [6.335, 0.138, 7.341], [9.036, 2.795, 10.756], [3.735, 1.33, 10.435], [3.45, 8.221, 9.11], [4.907, 9.695, 5.45], [6.295, 3.656, 13.8], [9.073, 8.654, 8.306], [7.834, 5.079, 15.162], [7.593, 6.839, 11.826], [3.865, 2.795, 13.195], [10.36, 8.136, 10.636], [8.933, 3.708, 13.214], [1.138, 1.798, 10.887], [9.058, 4.146, 11.662], [5.214, 3.327, 12.553], [8.096, 0.12, 13.66], [0.207, 5.307, 9.588], [6.342, 1.71, 7.697], [2.511, 9.424, 8.52], [1.383, 8.343, 6.01], [8.12, 7.738, 13.021], [2.467, 2.821, 7.457], [5.47, 8.047, 7.39], [5.261, 2.635, 6.881], [7.858, 5.264, 11.543], [9.355, 0.16, 6.646], [1.267, 4.969, 6.661], [10.402, 2.577, 6.571], [9.43, 6.233, 9.047], [3.481, 10.419, 5.861], [10.253, 1.352, 8.821], [1.846, 10.051, 9.796], [5.036, 6.467, 9.752], [2.72, 5.62, 6.34], [4.753, 6.233, 11.348], [10.394, 4.901, 11.168], [5.935, 1.861, 9.223], [2.427, 10.267, 12.184], [9.244, 5.728, 15.7], [7.583, 8.795, 6.061], [6.082, 9.27, 6.526], [5.365, 1.188, 10.556], [2.336, 0.711, 10.906], [9.2, 7.736, 9.62], [2.229, 6.995, 5.576], [1.804, 3.085, 15.912], [9.071, 9.065, 6.717], [2.196, 9.582, 5.291], [8.939, 7.24, 16.213], [1.453, 8.596, 7.616], [3.56, 4.339, 5.673], [7.776, 7.701, 10.436], [3.37, 10.364, 7.502], [9.479, 0.31, 11.361], [4.518, 7.212, 8.399], [3.714, 2.834, 6.36], [7.091, 3.736, 17.771], [9.803, 4.758, 16.891], [9.606, 0.234, 13.032], [7.842, 3.584, 14.378], [3.438, 6.875, 12.094], [10.07, 1.564, 10.452], [4.943, 4.678, 11.694], [3.457, 1.497, 5.43], [0.099, 10.012, 21.393], [3.604, 2.238, 21.602], [3.115, 9.116, 14.645], [0.021, 5.833, 14.72], [8.988, 3.442, 19.67], [7.102, 0.766, 22.982], [5.101, 3.577, 19.75], [7.098, 10.012, 21.395], [1.658, 0.538, 19.048], [5.374, 8.954, 19.612], [1.734, 5.443, 18.02], [5.35, 7.173, 23.413], [5.362, 8.155, 17.679], [3.602, 0.764, 22.981], [8.608, 7.45, 18.27], [7.203, 10.314, 19.288], [3.689, 10.435, 19.318], [1.85, 8.603, 21.878], [8.851, 3.356, 21.898], [8.849, 4.73, 23.367], [1.852, 1.916, 23.417], [0.07, 9.912, 19.346], [5.351, 8.603, 21.878], [8.711, 2.567, 17.877], [1.421, 5.051, 16.011], [1.695, 1.504, 17.2], [2.115, 7.543, 18.144], [3.596, 4.746, 19.236], [5.49, 2.425, 18.072], [7.1, 6.022, 22.992], [3.6, 6.023, 22.992], [4.354, 4.161, 17.356], [8.85, 7.172, 23.413], [5.349, 9.977, 23.345], [-0.031, 1.503, 13.475], [1.848, 4.73, 23.366], [5.352, 3.355, 21.898], [9.81, 6.249, 19.167], [5.947, 7.06, 12.123], [1.952, 3.7, 19.818], [0.1, 6.022, 22.991], [3.39, 9.059, 17.831], [3.598, 4.763, 21.413], [0.101, 0.766, 22.981], [1.856, 7.234, 16.081], [9.108, 0.744, 19.038], [3.287, 0.977, 15.383], [0.099, 4.764, 21.411], [5.35, 4.731, 23.366], [7.101, 4.764, 21.412], [1.746, 8.575, 19.819], [0.101, 2.241, 21.602], [8.853, 9.975, 23.346], [1.849, 7.172, 23.411], [0.817, 10.578, 16.135], [3.601, 7.486, 21.596], [0.1, 7.486, 21.594], [8.851, 8.602, 21.878], [3.597, 1.547, 17.975], [6.772, 6.616, 18.078], [1.852, 3.355, 21.898], [8.852, 1.915, 23.42], [7.1, 7.486, 21.595], [7.102, 2.24, 21.603], [0.069, 8.541, 17.807], [5.089, 7.037, 15.944], [0.14, 4.476, 19.242], [5.353, 1.915, 23.42], [1.852, 9.977, 23.346], [5.575, 2.207, 15.999], [8.763, 8.801, 19.796], [3.596, 10.011, 21.393], [3.916, 6.673, 18.656], [0.021, 9.48, 13.663], [6.71, 9.418, 12.55], [6.113, 5.238, 16.688], [1.664, 0.487, 14.023], [7.184, 1.186, 17.693], [5.244, 9.854, 16.414], [1.575, 6.137, 9.681], [7.276, 9.068, 17.709], [5.435, 10.315, 14.029], [3.061, 5.13, 14.913], [3.601, 7.068, 14.475], [5.477, 0.916, 19.506], [6.926, 0.686, 15.56], [0.239, 2.664, 17.923], [8.238, 2.479, 15.485], [1.843, 7.808, 10.865], [3.848, 3.094, 15.238], [0.19, 8.542, 15.591], [5.836, 10.2, 10.856]]}, "run_times": ["melt and quench of 2 cells with the learned potential PET-MAD, 64 runs (164 atoms): 2,050 to 5,884 s each on 4 vCPUs (AMD EPYC, Intel Xeon).", "r²SCAN relaxation in VASP, 128 runs (164 atoms): 921 to 14,231 s each on 16 vCPUs (AMD EPYC, Intel Xeon).", "HSE06 single point in VASP, 4 runs (164 atoms): 1,206 to 1,840 s each on 16 vCPUs (AMD EPYC)."]}